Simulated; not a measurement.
{"material": "K on H-terminated diamond(110)", "family": "contacts to diamond", "design": {"semiconductor": "diamond", "face": "(110)", "contact": "K", "termination": "H"}, "name": "K on H-terminated diamond(110)", "semiconductor": "diamond", "semiconductor_face": "(110)", "contact": "K", "contact_structure": "bcc", "contact_space_group": "Im-3m", "spin": "none, so any magnetic order is left out", "terminating_element": "H", "segregated_element": null, "method": "Periodic cells of alternating semiconductor and contact, each with two interfaces and its own orientation of the contact, which takes the strain. The learned potential PET-MAD chose each cell's endings and arrangement. Our DFT code then relaxed all but the semiconductor's middle in r²SCAN (PAW, 480 eV). A barrier joins r²SCAN's Fermi level to the bulk's HSE06 band edges through the electrostatic potential in that middle, with spin–orbit coupling in the valence edge. It and the interface energy are means of the cell's two interfaces. The interface energy is against the bulk semiconductor and the strained contact, whose strain energy is the learned potential's, at the chemical potentials given, which are in the middle of any range that is left free, and against the pure element for any added atoms. That with no reservoir has each cell at the potentials that favour it least, of those that the two crystals allow. A relaxation has settled once its forces are under 0.12 eV/Å and the next step promises under 0.03 eV, or once they are under 0.35 eV/Å and two steps have gained under 0.03 eV.", "check_against_measurements": {"summary": "This method failed its comparison with measurements on such contacts. Against published hole barriers of 38 contacts on bare or terminated diamond, it was 0.62 eV off (root mean square), and 0.31 eV too high on average. The difference between two contacts or terminations was 0.66 eV off, which ties with the 0.67 eV of predicting none. Compounds and interface energies are unchecked. That comparison came before terminated faces were made to keep their order, and a rerun of most of those cases was no better. The calculated gap is 5.30 eV, against a measured 5.47 (as quoted by Baumann and Nemanich, Journal of Applied Physics 83, 2072, 1998). So these values are this method's, and aren't known to be a real contact's.", "properties": {}}, "notes": ["the interface energy includes the added atoms' binding, against their own gas or crystal, so it can be negative", "every interface is clean and at 0 K; the search lets the outer 3 to 4 Å of each crystal mix, which for a reactive metal can take up most or all of the contact, as that may be only 11 Å thick", "the search is short and can miss the lowest arrangement, and the barriers have no image lowering or band bending", "the k-mesh is shifted to leave out the zone's centre, so states at a band's very edge aren't sampled; a negative barrier means that the Fermi level lies in the band, and its size is rough", "VASP supplied the band edges' small steps from the k-mesh to the true extrema, and the spin–orbit shift", "each face has one terminating atom for each of its outer atoms, and the search favoured arrangements that keep that layer on it under the contact"], "caution": "Some of these results are doubtful; see the notes after them.", "electron_barrier_eV": 3.4, "hole_barrier_eV": 1.9, "hse06_band_gap_eV": 5.3, "interface_energy_J_per_m2": -0.72, "interface_energy_with_no_reservoir_J_per_m2": -0.72, "values_are": "means over the cells", "cells_without_a_result": 0, "barrier_standard_error_eV": 0.07, "barrier_standard_error_is": "from the 0.14 eV by which such a contact's cells usually scatter", "chemical_potentials_against_the_elements_eV": {"C": 0.0, "K": 0.0}, "cells": [{"contact_face": "(100)", "contact_strains_percent": [-0.0, -5.7], "area_angstrom2": 53.8, "formula": "C180H24K10", "electron_barrier_eV": 3.43, "hole_barrier_eV": 1.87, "interface_energy_J_per_m2": -0.73, "k_mesh": [4, 4, 1], "largest_force_eV_per_angstrom": 0.103, "relaxation_settled": true, "thickest_mixed_layer_angstrom": 0.0, "contact_atoms": 10, "contact_atoms_over_3.6_angstrom_from_the_semiconductors": 10, "structure_from_the_learned_potential": {"lattice_angstrom": [[0.0, 7.121, 0.0], [-7.553, 0.0, 0.0], [3.103, 0.059, 36.305]], "species": ["K", "K", "K", "K", "H", "H", "H", "H", "H", "H", "H", "H", "H", "H", "H", "H", "C", "C", "C", "C", "C", "C", "C", "C", "C", "C", "C", "C", "C", "C", "C", "C", "C", "C", "C", "C", "C", "C", "C", "C", "C", "C", "C", "C", "C", "C", "C", "C", "C", "C", "C", "C", "C", "C", "C", "C", "C", "C", "C", "C", "C", "C", "C", "C", "C", "C", "C", "C", "C", "C", "C", "C", "C", "C", "C", "C", "C", "C", "C", "C", "C", "C", "C", "C", "C", "C", "C", "C", "C", "C", "C", "C", "C", "C", "C", "C", "C", "C", "C", "C", "C", "C", "C", "C", "C", "C", "C", "C", "C", "C", "C", "C", "C", "C", "C", "C", "C", "C", "C", "C", "C", "C", "C", "C", "C", "C", "C", "C", "C", "C", "C", "C", "C", "C", "C", "C", "C", "C", "C", "C", "C", "C", "C", "C", "C", "C", "C", "C", "C", "C", "C", "C", "C", "C", "C", "C", "C", "C", "C", "C", "C", "C", "C", "C", "C", "C", "C", "C", "C", "C", "C", "C", "C", "C", "C", "C", "C", "C", "C", "C", "C", "C", "C", "C", "C", "C", "C", "C", "C", "C", "C", "C", "C", "C", "C", "C", "H", "H", "H", "H", "H", "H", "H", "H", "H", "H", "H", "H", "K", "K", "K", "K", "K", "K"], "cartesian_positions_angstrom": [[-7.489, 5.798, -15.639], [-4.116, 2.26, -15.641], [-3.571, 5.821, -12.787], [-0.52, 2.223, -12.777], [-5.042, 3.247, -10.33], [-3.775, 1.208, -10.331], [-2.52, 3.251, -10.327], [-6.293, 4.764, -10.329], [-1.256, 4.764, -10.329], [-6.286, 1.196, -10.322], [-7.55, 6.808, -10.325], [-5.043, 6.821, -10.319], [-2.504, 6.824, -10.319], [-1.27, 1.18, -10.313], [-7.542, 3.279, -10.304], [-3.782, 4.731, -10.304], [-5.036, 2.653, -9.409], [-3.779, 1.8, -9.409], [-2.521, 2.652, -9.407], [-6.294, 1.8, -9.407], [-6.296, 5.359, -9.409], [-5.038, 6.211, -9.407], [-2.516, 6.21, -9.407], [-1.257, 5.359, -9.407], [-1.262, 1.8, -9.406], [-7.554, 6.211, -9.407], [-7.553, 2.651, -9.404], [-3.778, 5.36, -9.404], [-5.037, 3.565, -8.178], [-3.777, 0.887, -8.178], [-2.519, 3.565, -8.177], [-5.036, 0.004, -8.177], [-6.295, 0.887, -8.177], [-6.295, 4.449, -8.178], [-1.259, 4.447, -8.178], [0.0, 0.003, -8.178], [-2.519, 0.003, -8.177], [-1.26, 0.885, -8.175], [0.0, 3.565, -8.174], [-3.778, 4.447, -8.173], [-3.777, 1.78, -6.919], [-5.035, 2.672, -6.918], [-5.036, 6.231, -6.918], [-6.296, 5.342, -6.918], [-2.518, 2.671, -6.918], [-3.777, 5.342, -6.917], [-6.294, 1.782, -6.919], [-1.259, 5.34, -6.918], [-7.555, 6.232, -6.918], [-2.518, 6.231, -6.917], [-1.259, 1.781, -6.918], [-0.0, 2.671, -6.917], [-3.777, 0.89, -5.661], [-1.26, 4.45, -5.66], [-5.035, 3.562, -5.66], [-3.776, 4.452, -5.66], [-6.294, 4.451, -5.661], [-2.519, 3.56, -5.66], [-5.036, 0.001, -5.661], [-7.553, 0.001, -5.661], [-6.294, 0.891, -5.661], [-2.519, 0.001, -5.66], [-7.553, 3.562, -5.66], [-1.26, 0.89, -5.661], [-3.778, 1.781, -4.404], [0.0, 6.231, -4.404], [-5.035, 6.231, -4.404], [-5.037, 2.67, -4.404], [-2.518, 2.67, -4.404], [-6.294, 5.342, -4.404], [-1.259, 5.341, -4.404], [-3.777, 5.341, -4.403], [-2.518, 6.23, -4.404], [-6.296, 1.781, -4.403], [-0.001, 2.671, -4.404], [-1.259, 1.78, -4.404], [0.0, 0.0, -3.147], [-1.259, 4.451, -3.147], [0.0, 3.561, -3.147], [-1.259, 0.89, -3.147], [-5.036, 0.0, -3.147], [-6.294, 4.451, -3.147], [-5.036, 3.561, -3.147], [-6.294, 0.89, -3.147], [-2.518, 0.0, -3.147], [-3.777, 4.451, -3.147], [-2.518, 3.561, -3.147], [-3.777, 0.89, -3.147], [-6.294, 1.78, -1.888], [0.0, 6.231, -1.888], [-6.294, 5.341, -1.888], [0.0, 2.67, -1.888], [-3.777, 1.78, -1.888], [-5.036, 6.231, -1.888], [-3.777, 5.341, -1.888], [-5.036, 2.67, -1.888], [-1.259, 1.78, -1.888], [-2.518, 6.231, -1.888], [-1.259, 5.341, -1.888], [-2.518, 2.67, -1.888], [-5.036, 3.561, -0.629], [-6.294, 0.89, -0.629], [-5.036, 0.0, -0.629], [-6.294, 4.451, -0.629], [-2.518, 3.561, -0.629], [-3.777, 0.89, -0.629], [-2.518, 0.0, -0.629], [-3.777, 4.451, -0.629], [0.0, 3.561, -0.629], [-1.259, 0.89, -0.629], [0.0, 0.0, -0.629], [-1.259, 4.451, -0.629], [-3.777, 5.341, 0.629], [-5.036, 2.67, 0.629], [-3.777, 1.78, 0.629], [-5.036, 6.231, 0.629], [-1.259, 5.341, 0.629], [-2.518, 2.67, 0.629], [-1.259, 1.78, 0.629], [-2.518, 6.231, 0.629], [-6.294, 5.341, 0.629], [-7.553, 2.67, 0.629], [-6.294, 1.78, 0.629], [-7.553, 6.231, 0.629], [-2.518, 0.0, 1.888], [-3.777, 4.451, 1.888], [-2.518, 3.561, 1.888], [-3.777, 0.89, 1.888], [0.0, 0.0, 1.888], [-1.259, 4.451, 1.888], [0.0, 3.561, 1.888], [-1.259, 0.89, 1.888], [-5.036, 0.0, 1.888], [-6.294, 4.451, 1.888], [-5.036, 3.561, 1.888], [-6.294, 0.89, 1.888], [-1.259, 1.78, 3.147], [-2.518, 6.231, 3.147], [-1.259, 5.341, 3.147], [-2.518, 2.67, 3.147], [-6.294, 1.78, 3.147], [-7.553, 6.231, 3.147], [-6.294, 5.341, 3.147], [-7.553, 2.67, 3.147], [-3.777, 1.78, 3.147], [-5.036, 6.231, 3.147], [-3.777, 5.341, 3.147], [-5.036, 2.67, 3.147], [-0.0, 0.0, 4.404], [-5.036, -0.0, 4.404], [0.0, 3.561, 4.404], [-5.036, 3.56, 4.404], [-3.777, 0.89, 4.404], [-6.294, 4.451, 4.405], [-1.259, 0.891, 4.405], [-1.259, 4.45, 4.404], [-2.518, 3.56, 4.404], [-6.294, 0.89, 4.405], [-2.518, 0.0, 4.404], [-3.777, 4.451, 4.404], [0.0, 6.232, 5.661], [-5.037, 2.67, 5.661], [-5.036, 6.23, 5.661], [-3.778, 1.781, 5.661], [-6.295, 5.341, 5.663], [-1.258, 5.341, 5.66], [-0.001, 2.67, 5.661], [-6.296, 1.781, 5.662], [-2.519, 2.67, 5.662], [-1.26, 1.781, 5.663], [-2.518, 6.231, 5.661], [-3.776, 5.341, 5.663], [-7.553, 0.004, 6.92], [-5.036, 3.564, 6.92], [-6.295, 4.446, 6.921], [-3.778, 0.886, 6.917], [-1.259, 4.448, 6.918], [-6.294, 0.887, 6.921], [-7.554, 3.563, 6.921], [-5.037, 0.002, 6.92], [-1.26, 0.886, 6.921], [-2.519, 0.004, 6.921], [-3.777, 4.447, 6.921], [-2.518, 3.565, 6.92], [-6.294, 5.359, 8.15], [-6.298, 1.798, 8.151], [-7.552, 6.211, 8.15], [-5.04, 2.65, 8.149], [-0.002, 2.652, 8.152], [-5.036, 6.212, 8.151], [-3.778, 1.8, 8.148], [-1.26, 5.361, 8.148], [-1.259, 1.8, 8.15], [-3.778, 5.36, 8.151], [-2.517, 2.651, 8.15], [-2.52, 6.212, 8.152], [-3.774, 1.173, 9.049], [-7.538, 6.83, 9.057], [-1.258, 4.734, 9.05], [-5.048, 3.269, 9.055], [-6.289, 4.759, 9.067], [-7.55, 3.25, 9.069], [-6.3, 1.198, 9.068], [-2.51, 3.257, 9.067], [-5.039, 6.808, 9.068], [-2.525, 6.819, 9.068], [-1.259, 1.206, 9.072], [-3.777, 4.765, 9.072], [-4.104, 2.27, 11.563], [-1.062, 5.839, 11.563], [-0.505, 2.261, 14.447], [-4.707, 5.85, 14.455], [-4.552, 2.299, 17.573], [-0.776, 5.838, 17.571]]}, "structure_relaxed_in_r2scan": {"lattice_angstrom": [[0.0, 7.121, 0.0], [-7.553, 0.0, 0.0], [3.121, 0.042, 35.643]], "species": ["K", "K", "K", "K", "H", "H", "H", "H", "H", "H", "H", "H", "H", "H", "H", "H", "C", "C", "C", "C", "C", "C", "C", "C", "C", "C", "C", "C", "C", "C", "C", "C", "C", "C", "C", "C", "C", "C", "C", "C", "C", "C", "C", "C", "C", "C", "C", "C", "C", "C", "C", "C", "C", "C", "C", "C", "C", "C", "C", "C", "C", "C", "C", "C", "C", "C", "C", "C", "C", "C", "C", "C", "C", "C", "C", "C", "C", "C", "C", "C", "C", "C", "C", "C", "C", "C", "C", "C", "C", "C", "C", "C", "C", "C", "C", "C", "C", "C", "C", "C", "C", "C", "C", "C", "C", "C", "C", "C", "C", "C", "C", "C", "C", "C", "C", "C", "C", "C", "C", "C", "C", "C", "C", "C", "C", "C", "C", "C", "C", "C", "C", "C", "C", "C", "C", "C", "C", "C", "C", "C", "C", "C", "C", "C", "C", "C", "C", "C", "C", "C", "C", "C", "C", "C", "C", "C", "C", "C", "C", "C", "C", "C", "C", "C", "C", "C", "C", "C", "C", "C", "C", "C", "C", "C", "C", "C", "C", "C", "C", "C", "C", "C", "C", "C", "C", "C", "C", "C", "C", "C", "C", "C", "C", "C", "C", "C", "H", "H", "H", "H", "H", "H", "H", "H", "H", "H", "H", "H", "K", "K", "K", "K", "K", "K"], "cartesian_positions_angstrom": [[-7.6, 5.811, -15.918], [-4.018, 2.231, -15.897], [-3.689, 5.797, -13.178], [-0.358, 2.204, -13.159], [-5.034, 3.242, -10.335], [-3.775, 1.212, -10.336], [-2.519, 3.243, -10.336], [-6.296, 4.774, -10.336], [-1.261, 4.772, -10.336], [-6.293, 1.207, -10.334], [-7.556, 6.803, -10.335], [-5.04, 6.81, -10.333], [-2.514, 6.815, -10.332], [-1.264, 1.197, -10.328], [-7.553, 3.262, -10.322], [-3.778, 4.751, -10.322], [-5.034, 2.654, -9.413], [-3.775, 1.8, -9.415], [-2.517, 2.653, -9.415], [-6.293, 1.8, -9.413], [-6.298, 5.36, -9.413], [-5.039, 6.214, -9.415], [-2.519, 6.214, -9.415], [-1.262, 5.36, -9.414], [-1.258, 1.8, -9.414], [-7.557, 6.214, -9.414], [-7.552, 2.652, -9.412], [-3.779, 5.362, -9.413], [-5.035, 3.566, -8.183], [-3.777, 0.888, -8.184], [-2.52, 3.564, -8.184], [-5.036, 0.004, -8.184], [-6.296, 0.888, -8.183], [-6.295, 4.447, -8.184], [-1.261, 4.448, -8.185], [-0.001, 0.003, -8.183], [-2.518, 0.005, -8.185], [-1.259, 0.888, -8.184], [-0.002, 3.565, -8.183], [-3.777, 4.449, -8.184], [-3.776, 1.78, -6.922], [-5.034, 2.67, -6.923], [-5.037, 6.233, -6.922], [-6.296, 5.341, -6.923], [-2.517, 2.671, -6.922], [-3.779, 5.341, -6.922], [-6.294, 1.78, -6.922], [-1.261, 5.342, -6.923], [-7.554, 6.232, -6.922], [-2.52, 6.232, -6.924], [-1.258, 1.779, -6.922], [-0.001, 2.671, -6.923], [-3.777, 0.891, -5.664], [-1.259, 4.451, -5.665], [-5.036, 3.561, -5.665], [-3.778, 4.451, -5.664], [-6.295, 4.452, -5.664], [-2.519, 3.562, -5.664], [-5.036, 0.0, -5.664], [-7.554, -0.0, -5.664], [-6.296, 0.89, -5.664], [-2.519, 0.001, -5.666], [-7.553, 3.56, -5.665], [-1.26, 0.89, -5.663], [-3.777, 1.781, -4.405], [-0.001, 6.23, -4.405], [-5.035, 6.231, -4.405], [-5.036, 2.671, -4.406], [-2.518, 2.671, -4.406], [-6.294, 5.341, -4.405], [-1.26, 5.341, -4.406], [-3.775, 5.342, -4.405], [-2.517, 6.233, -4.407], [-6.295, 1.78, -4.406], [-0.001, 2.67, -4.406], [-1.26, 1.78, -4.405], [0.0, 0.0, -3.147], [-1.259, 4.451, -3.147], [0.0, 3.561, -3.147], [-1.259, 0.89, -3.147], [-5.036, 0.0, -3.147], [-6.294, 4.451, -3.147], [-5.036, 3.561, -3.147], [-6.294, 0.89, -3.147], [-2.518, 0.0, -3.147], [-3.777, 4.451, -3.147], [-2.518, 3.561, -3.147], [-3.777, 0.89, -3.147], [-6.294, 1.78, -1.888], [0.0, 6.231, -1.888], [-6.294, 5.341, -1.888], [0.0, 2.67, -1.888], [-3.777, 1.78, -1.888], [-5.036, 6.231, -1.888], [-3.777, 5.341, -1.888], [-5.036, 2.67, -1.888], [-1.259, 1.78, -1.888], [-2.518, 6.231, -1.888], [-1.259, 5.341, -1.888], [-2.518, 2.67, -1.888], [-5.036, 3.561, -0.629], [-6.294, 0.89, -0.629], [-5.036, 0.0, -0.629], [-6.294, 4.451, -0.629], [-2.518, 3.561, -0.629], [-3.777, 0.89, -0.629], [-2.518, 0.0, -0.629], [-3.777, 4.451, -0.629], [0.0, 3.561, -0.629], [-1.259, 0.89, -0.629], [0.0, 0.0, -0.629], [-1.259, 4.451, -0.629], [-3.777, 5.341, 0.629], [-5.036, 2.67, 0.629], [-3.777, 1.78, 0.629], [-5.036, 6.231, 0.629], [-1.259, 5.341, 0.629], [-2.518, 2.67, 0.629], [-1.259, 1.78, 0.629], [-2.518, 6.231, 0.629], [-6.294, 5.341, 0.629], [-7.553, 2.67, 0.629], [-6.294, 1.78, 0.629], [-7.553, 6.231, 0.629], [-2.518, 0.0, 1.888], [-3.777, 4.451, 1.888], [-2.518, 3.561, 1.888], [-3.777, 0.89, 1.888], [0.0, 0.0, 1.888], [-1.259, 4.451, 1.888], [0.0, 3.561, 1.888], [-1.259, 0.89, 1.888], [-5.036, 0.0, 1.888], [-6.294, 4.451, 1.888], [-5.036, 3.561, 1.888], [-6.294, 0.89, 1.888], [-1.259, 1.78, 3.147], [-2.518, 6.231, 3.147], [-1.259, 5.341, 3.147], [-2.518, 2.67, 3.147], [-6.294, 1.78, 3.147], [-7.553, 6.231, 3.147], [-6.294, 5.341, 3.147], [-7.553, 2.67, 3.147], [-3.777, 1.78, 3.147], [-5.036, 6.231, 3.147], [-3.777, 5.341, 3.147], [-5.036, 2.67, 3.147], [-0.0, -0.001, 4.406], [-5.035, -0.001, 4.406], [0.0, 3.561, 4.406], [-5.035, 3.56, 4.407], [-3.776, 0.89, 4.405], [-6.294, 4.45, 4.405], [-1.259, 0.891, 4.406], [-1.259, 4.45, 4.405], [-2.518, 3.561, 4.406], [-6.294, 0.89, 4.406], [-2.518, 0.0, 4.406], [-3.777, 4.452, 4.406], [0.002, 6.232, 5.665], [-5.037, 2.671, 5.666], [-5.034, 6.231, 5.665], [-3.777, 1.78, 5.664], [-6.294, 5.339, 5.664], [-1.258, 5.341, 5.663], [-0.001, 2.672, 5.665], [-6.296, 1.78, 5.664], [-2.519, 2.671, 5.665], [-1.26, 1.781, 5.665], [-2.517, 6.232, 5.665], [-3.776, 5.34, 5.666], [-7.553, 0.004, 6.926], [-5.035, 3.565, 6.926], [-6.295, 4.449, 6.927], [-3.777, 0.889, 6.926], [-1.258, 4.45, 6.926], [-6.294, 0.887, 6.926], [-7.554, 3.565, 6.926], [-5.034, 0.003, 6.926], [-1.258, 0.888, 6.926], [-2.518, 0.006, 6.926], [-3.775, 4.448, 6.928], [-2.516, 3.565, 6.927], [-6.296, 5.359, 8.159], [-6.292, 1.798, 8.157], [-7.554, 6.214, 8.156], [-5.033, 2.652, 8.154], [0.002, 2.653, 8.157], [-5.038, 6.214, 8.158], [-3.772, 1.801, 8.157], [-1.263, 5.364, 8.156], [-1.257, 1.799, 8.157], [-3.778, 5.36, 8.158], [-2.514, 2.652, 8.157], [-2.522, 6.214, 8.155], [-3.77, 1.199, 9.07], [-7.552, 6.815, 9.071], [-1.266, 4.76, 9.068], [-5.036, 3.257, 9.068], [-6.295, 4.768, 9.08], [-7.553, 3.242, 9.077], [-6.291, 1.206, 9.076], [-2.511, 3.245, 9.077], [-5.033, 6.806, 9.076], [-2.526, 6.809, 9.074], [-1.259, 1.211, 9.079], [-3.772, 4.776, 9.084], [-4.531, 2.47, 11.996], [-0.876, 5.589, 12.061], [-0.75, 2.215, 14.859], [-4.519, 5.863, 14.818], [-4.614, 2.305, 17.308], [-0.716, 5.809, 17.308]]}}, {"contact_face": "(110)", "contact_strains_percent": [-5.7, -5.7], "area_angstrom2": 53.8, "formula": "C168H24K12", "electron_barrier_eV": 3.41, "hole_barrier_eV": 1.89, "interface_energy_J_per_m2": -0.71, "k_mesh": [6, 2, 1], "largest_force_eV_per_angstrom": 0.11, "relaxation_settled": true, "thickest_mixed_layer_angstrom": 0.0, "contact_atoms": 12, "contact_atoms_over_3.6_angstrom_from_the_semiconductors": 12, "structure_from_the_learned_potential": {"lattice_angstrom": [[2.518, 3.561, 0.0], [-10.071, 7.121, 0.0], [4.232, -2.916, 34.975]], "species": ["K", "K", "K", "H", "H", "H", "H", "H", "H", "H", "H", "H", "H", "H", "H", "C", "C", "C", "C", "C", "C", "C", "C", "C", "C", "C", "C", "C", "C", "C", "C", "C", "C", "C", "C", "C", "C", "C", "C", "C", "C", "C", "C", "C", "C", "C", "C", "C", "C", "C", "C", "C", "C", "C", "C", "C", "C", "C", "C", "C", "C", "C", "C", "C", "C", "C", "C", "C", "C", "C", "C", "C", "C", "C", "C", "C", "C", "C", "C", "C", "C", "C", "C", "C", "C", "C", "C", "C", "C", "C", "C", "C", "C", "C", "C", "C", "C", "C", "C", "C", "C", "C", "C", "C", "C", "C", "C", "C", "C", "C", "C", "C", "C", "C", "C", "C", "C", "C", "C", "C", "C", "C", "C", "C", "C", "C", "C", "C", "C", "C", "C", "C", "C", "C", "C", "C", "C", "C", "C", "C", "C", "C", "C", "C", "C", "C", "C", "C", "C", "C", "C", "C", "C", "C", "C", "C", "C", "C", "C", "C", "C", "C", "C", "C", "C", "C", "C", "C", "C", "C", "C", "C", "C", "C", "C", "C", "C", "C", "C", "C", "C", "C", "C", "H", "H", "H", "H", "H", "H", "H", "H", "H", "H", "H", "H", "K", "K", "K", "K", "K", "K", "K", "K", "K"], "cartesian_positions_angstrom": [[-1.52, 4.222, -11.544], [-9.548, 7.481, -11.606], [-4.998, 7.102, -11.839], [0.005, 2.986, -9.078], [-2.525, 6.545, -9.069], [-7.551, 6.536, -9.074], [-3.781, 5.03, -9.07], [-2.526, 2.977, -9.068], [-6.296, 8.587, -9.075], [-1.267, 1.47, -9.076], [-6.29, 5.031, -9.069], [-7.564, 10.082, -9.059], [-8.806, 8.604, -9.064], [-5.034, 6.524, -9.055], [-1.259, 5.065, -9.043], [-0.006, 0.019, -8.152], [-0.003, 3.581, -8.153], [-7.555, 7.137, -8.154], [1.254, 4.432, -8.154], [-3.78, 7.992, -8.15], [-5.04, 3.581, -8.148], [-6.297, 7.99, -8.153], [-8.814, 7.988, -8.153], [-3.782, 4.433, -8.15], [-2.522, 3.584, -8.151], [-5.038, 7.139, -8.147], [-1.261, 4.433, -8.146], [-0.004, 2.667, -6.924], [-1.262, 1.782, -6.923], [-2.519, 6.227, -6.919], [-3.779, 5.344, -6.919], [-6.297, 8.904, -6.923], [-7.556, 9.787, -6.921], [1.255, 1.783, -6.922], [-7.555, 6.226, -6.923], [-5.038, 6.227, -6.919], [-6.297, 5.343, -6.92], [-2.519, 2.667, -6.92], [-1.261, 5.344, -6.916], [-0.002, 3.559, -5.662], [-5.038, 3.561, -5.661], [1.256, 4.45, -5.662], [-8.814, 8.01, -5.662], [-6.297, 8.01, -5.662], [-2.52, 3.561, -5.661], [-10.073, 7.12, -5.662], [-1.26, 4.45, -5.659], [-3.779, 4.45, -5.66], [-7.555, 7.12, -5.663], [-6.296, 4.45, -5.66], [-5.037, 7.12, -5.661], [-0.001, 2.67, -4.405], [-6.296, 8.901, -4.405], [1.258, 1.78, -4.405], [-2.519, 6.231, -4.404], [-7.555, 9.791, -4.404], [-2.518, 2.67, -4.405], [-5.037, 6.23, -4.404], [-1.26, 1.78, -4.404], [-3.778, 5.341, -4.404], [-7.554, 6.231, -4.404], [-1.26, 5.341, -4.403], [-6.296, 5.341, -4.404], [-7.553, 7.121, -3.147], [-6.294, 8.011, -3.147], [-2.518, 7.121, -3.147], [-3.777, 4.451, -3.147], [-5.036, 7.121, -3.147], [-3.777, 8.011, -3.147], [-2.518, 3.561, -3.147], [-1.259, 4.451, -3.147], [-7.553, 10.682, -3.147], [-8.812, 8.011, -3.147], [0.0, 3.561, -3.147], [-1.259, 0.89, -3.147], [-6.294, 8.902, -1.888], [-7.553, 6.231, -1.888], [-3.777, 5.341, -1.888], [-2.518, 6.231, -1.888], [-6.294, 5.341, -1.888], [-5.036, 6.231, -1.888], [-1.259, 5.341, -1.888], [-2.518, 2.67, -1.888], [-8.812, 8.902, -1.888], [-7.553, 9.792, -1.888], [-1.259, 1.78, -1.888], [0.0, 2.67, -1.888], [-7.553, 7.121, -0.629], [-6.294, 8.011, -0.629], [-2.518, 7.121, -0.629], [-3.777, 4.451, -0.629], [-5.036, 7.121, -0.629], [-3.777, 8.011, -0.629], [-2.518, 3.561, -0.629], [-1.259, 4.451, -0.629], [-7.553, 10.682, -0.629], [-8.812, 8.011, -0.629], [0.0, 3.561, -0.629], [1.259, 4.451, -0.629], [-6.294, 8.902, 0.629], [-7.553, 6.231, 0.629], [-3.777, 5.341, 0.629], [-2.518, 6.231, 0.629], [-6.294, 5.341, 0.629], [-5.036, 6.231, 0.629], [-1.259, 5.341, 0.629], [-2.518, 2.67, 0.629], [-8.812, 8.902, 0.629], [-7.553, 9.792, 0.629], [-1.259, 1.78, 0.629], [0.0, 2.67, 0.629], [-7.553, 7.121, 1.888], [-6.294, 8.011, 1.888], [-2.518, 7.121, 1.888], [-3.777, 4.451, 1.888], [-5.036, 7.121, 1.888], [-3.777, 8.011, 1.888], [-2.518, 3.561, 1.888], [-1.259, 4.451, 1.888], [-7.553, 10.682, 1.888], [-8.812, 8.011, 1.888], [0.0, 3.561, 1.888], [1.259, 4.451, 1.888], [-6.294, 8.902, 3.147], [-7.553, 6.231, 3.147], [-3.777, 5.341, 3.147], [-2.518, 6.231, 3.147], [-6.294, 5.341, 3.147], [-5.036, 6.231, 3.147], [-1.259, 5.341, 3.147], [-2.518, 2.67, 3.147], [-8.812, 8.902, 3.147], [-7.553, 9.792, 3.147], [-1.259, 1.78, 3.147], [0.0, 2.67, 3.147], [-5.036, 7.122, 4.404], [-5.036, 3.562, 4.404], [-2.518, 3.56, 4.404], [-6.294, 8.013, 4.404], [-3.777, 8.012, 4.403], [-3.777, 4.451, 4.404], [-0.0, 3.56, 4.405], [-8.813, 8.011, 4.405], [-7.552, 7.122, 4.404], [-0.0, -0.0, 4.404], [1.258, 4.45, 4.405], [-1.259, 4.45, 4.405], [-5.037, 6.231, 5.66], [-3.778, 5.342, 5.661], [-6.295, 5.341, 5.66], [-2.518, 2.67, 5.66], [-6.294, 8.902, 5.662], [-7.554, 6.231, 5.661], [-2.518, 6.23, 5.66], [-7.554, 9.792, 5.662], [-1.259, 5.341, 5.662], [-0.001, 2.67, 5.663], [-1.26, 1.78, 5.663], [1.259, 1.781, 5.663], [-3.777, 4.449, 6.92], [-5.037, 7.125, 6.919], [-3.777, 8.007, 6.915], [-2.52, 3.564, 6.918], [-5.035, 3.564, 6.919], [-1.26, 4.446, 6.921], [-10.071, 7.124, 6.92], [-6.296, 8.007, 6.92], [-7.553, 7.123, 6.922], [-8.812, 8.008, 6.921], [-1.26, 0.887, 6.922], [-0.001, 3.564, 6.922], [-3.776, 5.362, 8.149], [-2.518, 6.213, 8.149], [-2.52, 2.651, 8.146], [-6.295, 5.36, 8.144], [-5.035, 6.209, 8.149], [-6.294, 8.92, 8.149], [-7.554, 6.211, 8.152], [-1.261, 5.363, 8.149], [1.256, 1.803, 8.152], [-7.553, 9.77, 8.149], [-1.26, 1.801, 8.152], [-0.002, 2.653, 8.152], [-6.297, 4.73, 9.042], [-2.523, 3.269, 9.052], [-8.82, 8.309, 9.062], [-3.776, 4.766, 9.071], [-2.51, 6.807, 9.071], [-7.549, 10.389, 9.056], [-5.029, 6.816, 9.065], [-1.26, 4.762, 9.068], [-7.556, 6.811, 9.073], [-6.29, 8.32, 9.071], [-0.004, 3.254, 9.072], [-1.26, 1.204, 9.073], [-8.042, 9.452, 11.654], [-6.046, 5.568, 11.564], [-2.539, 2.72, 11.847], [-7.966, 6.651, 15.598], [-3.345, 6.153, 15.258], [0.037, 3.514, 15.822], [-5.385, 7.357, 19.442], [-3.316, 3.391, 19.203], [0.046, 0.719, 19.762]]}, "structure_relaxed_in_r2scan": {"lattice_angstrom": [[2.518, 3.561, 0.0], [-10.071, 7.121, 0.0], [4.224, -2.947, 35.211]], "species": ["K", "K", "K", "H", "H", "H", "H", "H", "H", "H", "H", "H", "H", "H", "H", "C", "C", "C", "C", "C", "C", "C", "C", "C", "C", "C", "C", "C", "C", "C", "C", "C", "C", "C", "C", "C", "C", "C", "C", "C", "C", "C", "C", "C", "C", "C", "C", "C", "C", "C", "C", "C", "C", "C", "C", "C", "C", "C", "C", "C", "C", "C", "C", "C", "C", "C", "C", "C", "C", "C", "C", "C", "C", "C", "C", "C", "C", "C", "C", "C", "C", "C", "C", "C", "C", "C", "C", "C", "C", "C", "C", "C", "C", "C", "C", "C", "C", "C", "C", "C", "C", "C", "C", "C", "C", "C", "C", "C", "C", "C", "C", "C", "C", "C", "C", "C", "C", "C", "C", "C", "C", "C", "C", "C", "C", "C", "C", "C", "C", "C", "C", "C", "C", "C", "C", "C", "C", "C", "C", "C", "C", "C", "C", "C", "C", "C", "C", "C", "C", "C", "C", "C", "C", "C", "C", "C", "C", "C", "C", "C", "C", "C", "C", "C", "C", "C", "C", "C", "C", "C", "C", "C", "C", "C", "C", "C", "C", "C", "C", "C", "C", "C", "C", "H", "H", "H", "H", "H", "H", "H", "H", "H", "H", "H", "H", "K", "K", "K", "K", "K", "K", "K", "K", "K"], "cartesian_positions_angstrom": [[-1.553, 4.252, -11.838], [-9.546, 7.424, -12.034], [-4.95, 7.029, -12.182], [0.0, 2.984, -9.069], [-2.519, 6.554, -9.078], [-7.555, 6.558, -9.07], [-3.782, 5.018, -9.077], [-2.52, 2.98, -9.072], [-6.291, 8.583, -9.071], [-1.265, 1.458, -9.074], [-6.297, 5.023, -9.07], [-7.558, 10.104, -9.064], [-8.813, 8.591, -9.067], [-5.035, 6.543, -9.062], [-1.256, 5.036, -9.06], [-0.003, 0.019, -8.147], [0.0, 3.576, -8.15], [-7.555, 7.143, -8.146], [1.257, 4.433, -8.15], [-3.775, 7.993, -8.149], [-5.035, 3.578, -8.153], [-6.294, 7.995, -8.148], [-8.815, 7.995, -8.149], [-3.778, 4.433, -8.152], [-2.519, 3.578, -8.154], [-5.034, 7.142, -8.146], [-1.259, 4.43, -8.148], [-0.0, 2.668, -6.922], [-1.26, 1.784, -6.923], [-2.519, 6.228, -6.925], [-3.778, 5.345, -6.924], [-6.294, 8.905, -6.921], [-7.553, 9.789, -6.92], [1.258, 1.784, -6.921], [-7.553, 6.229, -6.92], [-5.036, 6.228, -6.921], [-6.294, 5.345, -6.921], [-2.519, 2.667, -6.924], [-1.261, 5.345, -6.923], [-0.001, 3.561, -5.662], [-5.036, 3.559, -5.663], [1.258, 4.453, -5.662], [-8.812, 8.014, -5.66], [-6.294, 8.013, -5.66], [-2.518, 3.56, -5.663], [-10.071, 7.123, -5.66], [-1.26, 4.451, -5.661], [-3.777, 4.45, -5.663], [-7.554, 7.122, -5.66], [-6.295, 4.451, -5.661], [-5.036, 7.121, -5.66], [-0.001, 2.672, -4.405], [-6.295, 8.902, -4.404], [1.259, 1.781, -4.403], [-2.516, 6.23, -4.405], [-7.554, 9.793, -4.404], [-2.518, 2.671, -4.405], [-5.034, 6.23, -4.404], [-1.259, 1.78, -4.404], [-3.775, 5.341, -4.406], [-7.553, 6.231, -4.404], [-1.258, 5.34, -4.405], [-6.294, 5.342, -4.404], [-7.553, 7.121, -3.147], [-6.294, 8.011, -3.147], [-2.518, 7.121, -3.147], [-3.777, 4.451, -3.147], [-5.036, 7.121, -3.147], [-3.777, 8.011, -3.147], [-2.518, 3.561, -3.147], [-1.259, 4.451, -3.147], [-7.553, 10.682, -3.147], [-8.812, 8.011, -3.147], [0.0, 3.561, -3.147], [-1.259, 0.89, -3.147], [-6.294, 8.902, -1.888], [-7.553, 6.231, -1.888], [-3.777, 5.341, -1.888], [-2.518, 6.231, -1.888], [-6.294, 5.341, -1.888], [-5.036, 6.231, -1.888], [-1.259, 5.341, -1.888], [-2.518, 2.67, -1.888], [-8.812, 8.902, -1.888], [-7.553, 9.792, -1.888], [-1.259, 1.78, -1.888], [0.0, 2.67, -1.888], [-7.553, 7.121, -0.629], [-6.294, 8.011, -0.629], [-2.518, 7.121, -0.629], [-3.777, 4.451, -0.629], [-5.036, 7.121, -0.629], [-3.777, 8.011, -0.629], [-2.518, 3.561, -0.629], [-1.259, 4.451, -0.629], [-7.553, 10.682, -0.629], [-8.812, 8.011, -0.629], [0.0, 3.561, -0.629], [1.259, 4.451, -0.629], [-6.294, 8.902, 0.629], [-7.553, 6.231, 0.629], [-3.777, 5.341, 0.629], [-2.518, 6.231, 0.629], [-6.294, 5.341, 0.629], [-5.036, 6.231, 0.629], [-1.259, 5.341, 0.629], [-2.518, 2.67, 0.629], [-8.812, 8.902, 0.629], [-7.553, 9.792, 0.629], [-1.259, 1.78, 0.629], [0.0, 2.67, 0.629], [-7.553, 7.121, 1.888], [-6.294, 8.011, 1.888], [-2.518, 7.121, 1.888], [-3.777, 4.451, 1.888], [-5.036, 7.121, 1.888], [-3.777, 8.011, 1.888], [-2.518, 3.561, 1.888], [-1.259, 4.451, 1.888], [-7.553, 10.682, 1.888], [-8.812, 8.011, 1.888], [0.0, 3.561, 1.888], [1.259, 4.451, 1.888], [-6.294, 8.902, 3.147], [-7.553, 6.231, 3.147], [-3.777, 5.341, 3.147], [-2.518, 6.231, 3.147], [-6.294, 5.341, 3.147], [-5.036, 6.231, 3.147], [-1.259, 5.341, 3.147], [-2.518, 2.67, 3.147], [-8.812, 8.902, 3.147], [-7.553, 9.792, 3.147], [-1.259, 1.78, 3.147], [0.0, 2.67, 3.147], [-5.035, 7.121, 4.405], [-5.035, 3.56, 4.406], [-2.518, 3.56, 4.405], [-6.294, 8.012, 4.404], [-3.776, 8.01, 4.404], [-3.776, 4.45, 4.405], [-0.001, 3.56, 4.404], [-8.812, 8.012, 4.404], [-7.553, 7.12, 4.404], [0.0, 0.0, 4.404], [1.258, 4.451, 4.405], [-1.26, 4.45, 4.404], [-5.036, 6.231, 5.662], [-3.777, 5.34, 5.663], [-6.295, 5.34, 5.659], [-2.518, 2.67, 5.661], [-6.295, 8.901, 5.66], [-7.553, 6.232, 5.662], [-2.518, 6.23, 5.663], [-7.554, 9.793, 5.66], [-1.259, 5.339, 5.662], [-0.0, 2.671, 5.661], [-1.259, 1.779, 5.662], [1.259, 1.78, 5.661], [-3.776, 4.446, 6.924], [-5.035, 7.124, 6.922], [-3.776, 8.006, 6.92], [-2.517, 3.564, 6.922], [-5.035, 3.563, 6.924], [-1.26, 4.446, 6.923], [-10.072, 7.125, 6.921], [-6.294, 8.008, 6.922], [-7.554, 7.125, 6.921], [-8.812, 8.009, 6.921], [-1.26, 0.887, 6.923], [-0.0, 3.563, 6.922], [-3.773, 5.358, 8.152], [-2.515, 6.212, 8.151], [-2.518, 2.651, 8.149], [-6.295, 5.362, 8.145], [-5.033, 6.211, 8.151], [-6.296, 8.92, 8.148], [-7.555, 6.214, 8.147], [-1.257, 5.358, 8.152], [1.257, 1.798, 8.149], [-7.555, 9.773, 8.148], [-1.259, 1.797, 8.151], [-0.001, 2.652, 8.151], [-6.299, 4.755, 9.057], [-2.52, 3.249, 9.066], [-8.818, 8.324, 9.068], [-3.77, 4.773, 9.076], [-2.514, 6.795, 9.077], [-7.554, 10.371, 9.065], [-5.031, 6.809, 9.069], [-1.255, 4.767, 9.073], [-7.557, 6.805, 9.068], [-6.294, 8.336, 9.074], [-0.003, 3.237, 9.074], [-1.264, 1.21, 9.074], [-8.083, 9.502, 11.988], [-6.005, 5.548, 11.782], [-2.584, 2.792, 12.147], [-7.975, 6.612, 15.681], [-3.324, 6.207, 15.368], [0.018, 3.499, 15.888], [-5.36, 7.383, 19.431], [-3.284, 3.378, 19.186], [0.051, 0.663, 19.701]]}}, {"contact_face": "(110)", "contact_strains_percent": [-5.7, -5.7], "area_angstrom2": 35.9, "formula": "C112H16K8", "electron_barrier_eV": 3.43, "hole_barrier_eV": 1.87, "interface_energy_J_per_m2": -0.72, "k_mesh": [6, 4, 1], "largest_force_eV_per_angstrom": 0.081, "relaxation_settled": true, "thickest_mixed_layer_angstrom": 0.0, "contact_atoms": 8, "contact_atoms_over_3.6_angstrom_from_the_semiconductors": 8, "structure_from_the_learned_potential": {"lattice_angstrom": [[5.035, 0.0, 0.0], [0.0, 7.121, 0.0], [2.37, -1.68, 34.834]], "species": ["K", "K", "H", "H", "H", "H", "H", "H", "H", "H", "C", "C", "C", "C", "C", "C", "C", "C", "C", "C", "C", "C", "C", "C", "C", "C", "C", "C", "C", "C", "C", "C", "C", "C", "C", "C", "C", "C", "C", "C", "C", "C", "C", "C", "C", "C", "C", "C", "C", "C", "C", "C", "C", "C", "C", "C", "C", "C", "C", "C", "C", "C", "C", "C", "C", "C", "C", "C", "C", "C", "C", "C", "C", "C", "C", "C", "C", "C", "C", "C", "C", "C", "C", "C", "C", "C", "C", "C", "C", "C", "C", "C", "C", "C", "C", "C", "C", "C", "C", "C", "C", "C", "C", "C", "C", "C", "C", "C", "C", "C", "C", "C", "C", "C", "C", "C", "C", "C", "C", "C", "C", "C", "H", "H", "H", "H", "H", "H", "H", "H", "K", "K", "K", "K", "K", "K"], "cartesian_positions_angstrom": [[0.053, 3.959, -11.573], [2.57, 0.394, -11.574], [2.518, 2.985, -9.074], [0.004, 6.547, -9.077], [3.776, 5.037, -9.067], [3.783, 1.477, -9.067], [1.266, 5.044, -9.064], [1.26, 1.476, -9.067], [5.035, 2.954, -9.048], [2.521, 6.516, -9.049], [3.776, 4.432, -8.15], [0.003, 0.018, -8.152], [2.519, 3.58, -8.15], [1.26, 0.87, -8.15], [3.78, 0.87, -8.15], [1.262, 4.432, -8.15], [5.036, 3.58, -8.146], [2.52, 0.019, -8.146], [1.259, 5.344, -6.919], [3.777, 1.784, -6.919], [2.518, 2.667, -6.922], [3.779, 5.345, -6.92], [5.037, 6.228, -6.921], [0.001, 2.665, -6.917], [1.261, 1.784, -6.92], [2.518, 6.225, -6.916], [3.777, 0.89, -5.66], [2.518, 3.561, -5.661], [1.258, 4.45, -5.661], [5.035, 3.561, -5.661], [3.777, 4.45, -5.662], [5.037, 0.001, -5.661], [2.519, -0.001, -5.659], [1.261, 0.89, -5.661], [5.036, 6.231, -4.404], [3.777, 1.781, -4.404], [2.518, 2.67, -4.404], [1.259, 5.341, -4.404], [2.518, 6.23, -4.403], [0.0, 2.67, -4.405], [3.777, 5.341, -4.404], [1.259, 1.782, -4.404], [0.0, 0.0, -3.147], [3.777, 4.451, -3.147], [0.0, 3.561, -3.147], [3.777, 0.89, -3.147], [2.518, 0.0, -3.147], [1.259, 4.451, -3.147], [2.518, 3.561, -3.147], [1.259, 0.89, -3.147], [1.259, 1.78, -1.888], [0.0, 6.231, -1.888], [1.259, 5.341, -1.888], [0.0, 2.67, -1.888], [3.777, 1.78, -1.888], [2.518, 6.231, -1.888], [3.777, 5.341, -1.888], [2.518, 2.67, -1.888], [2.518, 3.561, -0.629], [1.259, 0.89, -0.629], [2.518, 0.0, -0.629], [1.259, 4.451, -0.629], [0.0, 3.561, -0.629], [3.777, 0.89, -0.629], [0.0, 0.0, -0.629], [3.777, 4.451, -0.629], [3.777, 5.341, 0.629], [2.518, 2.67, 0.629], [3.777, 1.78, 0.629], [2.518, 6.231, 0.629], [1.259, 5.341, 0.629], [0.0, 2.67, 0.629], [1.259, 1.78, 0.629], [0.0, 6.231, 0.629], [0.0, 0.0, 1.888], [3.777, 4.451, 1.888], [0.0, 3.561, 1.888], [3.777, 0.89, 1.888], [2.518, 0.0, 1.888], [1.259, 4.451, 1.888], [2.518, 3.561, 1.888], [1.259, 0.89, 1.888], [1.259, 1.78, 3.147], [0.0, 6.231, 3.147], [1.259, 5.341, 3.147], [0.0, 2.67, 3.147], [3.777, 1.78, 3.147], [2.518, 6.231, 3.147], [3.777, 5.341, 3.147], [2.518, 2.67, 3.147], [1.259, 4.45, 4.404], [3.778, 4.45, 4.405], [3.776, 0.889, 4.403], [5.036, 3.559, 4.404], [-0.001, -0.001, 4.405], [1.258, 0.888, 4.404], [2.517, 0.0, 4.403], [2.518, 3.56, 4.405], [1.259, 5.341, 5.663], [3.776, 1.779, 5.662], [-0.0, 2.669, 5.661], [0.0, 6.232, 5.663], [2.517, 2.67, 5.663], [2.518, 6.232, 5.66], [3.777, 5.341, 5.663], [1.258, 1.779, 5.662], [-0.0, 3.563, 6.919], [2.518, 0.003, 6.919], [3.778, 0.887, 6.922], [1.258, 4.447, 6.921], [0.0, 0.004, 6.924], [3.776, 4.446, 6.921], [1.259, 0.887, 6.922], [2.517, 3.564, 6.923], [5.034, 2.651, 8.15], [3.779, 5.359, 8.153], [2.519, 6.21, 8.148], [1.258, 5.36, 8.153], [0.001, 6.212, 8.153], [2.517, 2.652, 8.153], [1.259, 1.8, 8.153], [3.775, 1.8, 8.154], [5.033, 3.276, 9.052], [2.52, 6.834, 9.051], [3.78, 4.753, 9.07], [1.255, 4.751, 9.069], [1.261, 1.19, 9.068], [3.773, 1.191, 9.069], [2.515, 3.243, 9.08], [0.001, 6.808, 9.076], [2.483, 5.863, 11.623], [5.0, 2.303, 11.624], [2.453, 1.413, 15.49], [4.977, 4.974, 15.486], [4.929, 1.403, 19.423], [2.418, 4.966, 19.418]]}, "structure_relaxed_in_r2scan": {"lattice_angstrom": [[5.035, 0.0, 0.0], [0.0, 7.121, 0.0], [2.421, -1.821, 35.586]], "species": ["K", "K", "H", "H", "H", "H", "H", "H", "H", "H", "C", "C", "C", "C", "C", "C", "C", "C", "C", "C", "C", "C", "C", "C", "C", "C", "C", "C", "C", "C", "C", "C", "C", "C", "C", "C", "C", "C", "C", "C", "C", "C", "C", "C", "C", "C", "C", "C", "C", "C", "C", "C", "C", "C", "C", "C", "C", "C", "C", "C", "C", "C", "C", "C", "C", "C", "C", "C", "C", "C", "C", "C", "C", "C", "C", "C", "C", "C", "C", "C", "C", "C", "C", "C", "C", "C", "C", "C", "C", "C", "C", "C", "C", "C", "C", "C", "C", "C", "C", "C", "C", "C", "C", "C", "C", "C", "C", "C", "C", "C", "C", "C", "C", "C", "C", "C", "C", "C", "C", "C", "C", "C", "H", "H", "H", "H", "H", "H", "H", "H", "K", "K", "K", "K", "K", "K"], "cartesian_positions_angstrom": [[0.072, 3.878, -12.146], [2.547, 0.308, -12.151], [2.52, 2.99, -9.077], [0.001, 6.55, -9.078], [3.777, 5.021, -9.075], [3.779, 1.46, -9.078], [1.263, 5.023, -9.074], [1.257, 1.461, -9.076], [5.036, 2.98, -9.068], [2.517, 6.542, -9.069], [3.777, 4.431, -8.153], [0.0, 0.016, -8.156], [2.518, 3.577, -8.154], [1.258, 0.871, -8.155], [3.778, 0.871, -8.156], [1.26, 4.431, -8.154], [5.036, 3.578, -8.152], [2.518, 0.019, -8.152], [1.259, 5.344, -6.924], [3.776, 1.782, -6.926], [2.518, 2.666, -6.925], [3.778, 5.344, -6.924], [5.036, 6.227, -6.925], [0.0, 2.666, -6.924], [1.26, 1.783, -6.925], [2.518, 6.227, -6.924], [3.777, 0.89, -5.664], [2.518, 3.559, -5.664], [1.259, 4.451, -5.664], [5.036, 3.559, -5.664], [3.777, 4.451, -5.663], [5.036, -0.002, -5.664], [2.518, -0.001, -5.664], [1.259, 0.891, -5.663], [5.036, 6.231, -4.405], [3.777, 1.779, -4.406], [2.518, 2.67, -4.405], [1.259, 5.34, -4.406], [2.518, 6.232, -4.405], [-0.0, 2.671, -4.405], [3.776, 5.341, -4.405], [1.259, 1.78, -4.405], [0.0, 0.0, -3.147], [3.777, 4.451, -3.147], [0.0, 3.561, -3.147], [3.777, 0.89, -3.147], [2.518, 0.0, -3.147], [1.259, 4.451, -3.147], [2.518, 3.561, -3.147], [1.259, 0.89, -3.147], [1.259, 1.78, -1.888], [0.0, 6.231, -1.888], [1.259, 5.341, -1.888], [0.0, 2.67, -1.888], [3.777, 1.78, -1.888], [2.518, 6.231, -1.888], [3.777, 5.341, -1.888], [2.518, 2.67, -1.888], [2.518, 3.561, -0.629], [1.259, 0.89, -0.629], [2.518, 0.0, -0.629], [1.259, 4.451, -0.629], [0.0, 3.561, -0.629], [3.777, 0.89, -0.629], [0.0, 0.0, -0.629], [3.777, 4.451, -0.629], [3.777, 5.341, 0.629], [2.518, 2.67, 0.629], [3.777, 1.78, 0.629], [2.518, 6.231, 0.629], [1.259, 5.341, 0.629], [0.0, 2.67, 0.629], [1.259, 1.78, 0.629], [0.0, 6.231, 0.629], [0.0, 0.0, 1.888], [3.777, 4.451, 1.888], [0.0, 3.561, 1.888], [3.777, 0.89, 1.888], [2.518, 0.0, 1.888], [1.259, 4.451, 1.888], [2.518, 3.561, 1.888], [1.259, 0.89, 1.888], [1.259, 1.78, 3.147], [0.0, 6.231, 3.147], [1.259, 5.341, 3.147], [0.0, 2.67, 3.147], [3.777, 1.78, 3.147], [2.518, 6.231, 3.147], [3.777, 5.341, 3.147], [2.518, 2.67, 3.147], [1.259, 4.451, 4.405], [3.776, 4.451, 4.405], [3.777, 0.89, 4.404], [5.035, 3.56, 4.405], [0.0, -0.001, 4.406], [1.259, 0.89, 4.404], [2.518, -0.001, 4.406], [2.518, 3.559, 4.406], [1.259, 5.34, 5.663], [3.777, 1.778, 5.663], [-0.0, 2.671, 5.663], [0.0, 6.232, 5.664], [2.518, 2.669, 5.663], [2.518, 6.231, 5.663], [3.777, 5.34, 5.663], [1.258, 1.778, 5.663], [-0.0, 3.564, 6.923], [2.517, 0.002, 6.924], [3.776, 0.886, 6.924], [1.26, 4.447, 6.924], [-0.0, 0.003, 6.926], [3.776, 4.447, 6.924], [1.259, 0.886, 6.924], [2.518, 3.563, 6.924], [5.035, 2.651, 8.151], [3.778, 5.359, 8.153], [2.518, 6.211, 8.152], [1.257, 5.36, 8.153], [-0.0, 6.214, 8.156], [2.517, 2.651, 8.152], [1.258, 1.798, 8.153], [3.776, 1.798, 8.153], [5.035, 3.251, 9.067], [2.518, 6.809, 9.069], [3.782, 4.767, 9.074], [1.253, 4.766, 9.073], [1.262, 1.205, 9.074], [3.772, 1.204, 9.074], [2.517, 3.237, 9.076], [-0.0, 6.802, 9.079], [2.479, 5.728, 11.977], [4.993, 2.188, 11.978], [2.455, 1.523, 15.722], [4.961, 5.082, 15.748], [4.937, 1.492, 19.526], [2.407, 5.041, 19.523]]}}, {"contact_face": "(100)", "contact_strains_percent": [-0.0, -5.7], "area_angstrom2": 53.8, "formula": "C168H24K10", "electron_barrier_eV": 3.34, "hole_barrier_eV": 1.96, "interface_energy_J_per_m2": -0.73, "k_mesh": [6, 4, 1], "largest_force_eV_per_angstrom": 0.114, "relaxation_settled": true, "thickest_mixed_layer_angstrom": 0.0, "contact_atoms": 10, "contact_atoms_over_3.6_angstrom_from_the_semiconductors": 10, "structure_from_the_learned_potential": {"lattice_angstrom": [[5.035, 0.0, 0.0], [0.0, 10.682, 0.0], [-2.634, 0.034, 35.045]], "species": ["K", "K", "K", "K", "H", "H", "H", "H", "H", "H", "H", "H", "H", "H", "H", "H", "C", "C", "C", "C", "C", "C", "C", "C", "C", "C", "C", "C", "C", "C", "C", "C", "C", "C", "C", "C", "C", "C", "C", "C", "C", "C", "C", "C", "C", "C", "C", "C", "C", "C", "C", "C", "C", "C", "C", "C", "C", "C", "C", "C", "C", "C", "C", "C", "C", "C", "C", "C", "C", "C", "C", "C", "C", "C", "C", "C", "C", "C", "C", "C", "C", "C", "C", "C", "C", "C", "C", "C", "C", "C", "C", "C", "C", "C", "C", "C", "C", "C", "C", "C", "C", "C", "C", "C", "C", "C", "C", "C", "C", "C", "C", "C", "C", "C", "C", "C", "C", "C", "C", "C", "C", "C", "C", "C", "C", "C", "C", "C", "C", "C", "C", "C", "C", "C", "C", "C", "C", "C", "C", "C", "C", "C", "C", "C", "C", "C", "C", "C", "C", "C", "C", "C", "C", "C", "C", "C", "C", "C", "C", "C", "C", "C", "C", "C", "C", "C", "C", "C", "C", "C", "C", "C", "C", "C", "C", "C", "C", "C", "C", "C", "C", "C", "C", "C", "H", "H", "H", "H", "H", "H", "H", "H", "H", "H", "H", "H", "K", "K", "K", "K", "K", "K"], "cartesian_positions_angstrom": [[5.085, 2.26, -14.641], [5.045, 7.455, -14.14], [2.532, 10.605, -11.704], [2.533, 4.494, -11.473], [-0.001, 6.55, -9.072], [5.033, 10.099, -9.071], [3.781, 1.472, -9.073], [-0.001, 2.986, -9.073], [3.781, 8.588, -9.066], [1.252, 1.475, -9.071], [1.255, 8.589, -9.066], [2.516, 6.55, -9.066], [2.516, 2.963, -9.064], [3.792, 5.055, -9.052], [1.239, 5.053, -9.053], [2.514, 10.073, -9.048], [3.775, 0.87, -8.155], [5.033, 0.018, -8.153], [2.515, 3.582, -8.154], [5.034, 7.14, -8.15], [1.255, 0.87, -8.155], [-0.002, 3.58, -8.151], [3.776, 7.992, -8.148], [1.257, 7.993, -8.148], [2.515, 0.019, -8.148], [1.255, 4.433, -8.148], [3.776, 4.433, -8.148], [2.516, 7.143, -8.146], [3.774, 1.783, -6.924], [2.515, 2.667, -6.922], [5.034, 9.789, -6.921], [1.256, 1.783, -6.923], [1.257, 8.905, -6.919], [5.035, 6.228, -6.92], [5.033, 2.667, -6.922], [3.776, 8.905, -6.919], [2.517, 6.228, -6.919], [1.258, 5.344, -6.918], [2.517, 9.788, -6.918], [3.776, 5.344, -6.918], [2.516, 3.56, -5.662], [5.034, 7.12, -5.662], [5.034, 3.56, -5.662], [1.257, 8.012, -5.661], [1.258, 4.451, -5.661], [3.776, 0.892, -5.662], [2.515, 7.12, -5.66], [3.775, 4.451, -5.661], [5.035, 0.001, -5.662], [1.258, 0.891, -5.662], [2.517, -0.0, -5.661], [3.775, 8.011, -5.661], [5.037, 2.671, -4.404], [1.257, 5.34, -4.404], [-0.002, 6.231, -4.404], [3.775, 5.34, -4.403], [1.257, 8.902, -4.404], [2.518, 2.671, -4.405], [3.777, 1.782, -4.404], [2.517, 9.791, -4.404], [2.516, 6.23, -4.404], [5.034, 9.792, -4.405], [1.26, 1.781, -4.404], [3.776, 8.902, -4.404], [0.0, 7.121, -3.147], [3.777, 4.451, -3.147], [0.0, 0.0, -3.147], [3.777, 8.011, -3.147], [0.0, 3.561, -3.147], [3.777, 0.89, -3.147], [2.518, 7.121, -3.147], [1.259, 4.451, -3.147], [2.518, 0.0, -3.147], [1.259, 8.011, -3.147], [2.518, 3.561, -3.147], [1.259, 0.89, -3.147], [1.259, 8.902, -1.888], [0.0, 6.231, -1.888], [1.259, 1.78, -1.888], [0.0, 9.792, -1.888], [1.259, 5.341, -1.888], [0.0, 2.67, -1.888], [3.777, 8.902, -1.888], [2.518, 6.231, -1.888], [3.777, 1.78, -1.888], [2.518, 9.792, -1.888], [3.777, 5.341, -1.888], [2.518, 2.67, -1.888], [2.518, 0.0, -0.629], [1.259, 8.011, -0.629], [2.518, 3.561, -0.629], [1.259, 0.89, -0.629], [2.518, 7.121, -0.629], [1.259, 4.451, -0.629], [0.0, 0.0, -0.629], [3.777, 8.011, -0.629], [0.0, 3.561, -0.629], [3.777, 0.89, -0.629], [0.0, 7.121, -0.629], [3.777, 4.451, -0.629], [3.777, 1.78, 0.629], [2.518, 9.792, 0.629], [3.777, 5.341, 0.629], [2.518, 2.67, 0.629], [3.777, 8.902, 0.629], [2.518, 6.231, 0.629], [1.259, 1.78, 0.629], [0.0, 9.792, 0.629], [1.259, 5.341, 0.629], [0.0, 2.67, 0.629], [1.259, 8.902, 0.629], [0.0, 6.231, 0.629], [0.0, 3.561, 1.888], [3.777, 0.89, 1.888], [0.0, 7.121, 1.888], [3.777, 4.451, 1.888], [0.0, 0.0, 1.888], [3.777, 8.011, 1.888], [2.518, 3.561, 1.888], [1.259, 0.89, 1.888], [2.518, 7.121, 1.888], [1.259, 4.451, 1.888], [2.518, 0.0, 1.888], [1.259, 8.011, 1.888], [1.259, 5.341, 3.147], [0.0, 2.67, 3.147], [1.259, 8.902, 3.147], [0.0, 6.231, 3.147], [1.259, 1.78, 3.147], [0.0, 9.792, 3.147], [3.777, 5.341, 3.147], [2.518, 2.67, 3.147], [3.777, 8.902, 3.147], [2.518, 6.231, 3.147], [3.777, 1.78, 3.147], [2.518, 9.792, 3.147], [0.0, -0.0, 4.404], [3.777, 4.45, 4.403], [0.0, 3.561, 4.404], [0.0, 7.122, 4.405], [2.518, 3.561, 4.405], [2.518, 7.123, 4.403], [3.777, 0.889, 4.404], [1.259, 4.451, 4.403], [2.518, 0.0, 4.404], [1.259, 0.889, 4.404], [1.259, 8.012, 4.405], [3.777, 8.012, 4.405], [1.26, 5.342, 5.66], [3.776, 5.342, 5.66], [2.518, 6.233, 5.661], [0.0, 6.231, 5.661], [0.0, 2.67, 5.661], [1.259, 1.78, 5.66], [0.0, 9.792, 5.661], [2.518, 2.67, 5.661], [3.777, 1.78, 5.66], [2.518, 9.792, 5.663], [3.777, 8.902, 5.662], [1.259, 8.901, 5.662], [1.26, 4.449, 6.917], [3.777, 4.449, 6.917], [0.001, 0.004, 6.917], [1.26, 0.887, 6.918], [3.777, 0.887, 6.918], [2.519, 3.564, 6.919], [0.001, 3.566, 6.918], [2.519, 7.126, 6.922], [0.001, 7.124, 6.922], [2.518, 0.004, 6.921], [3.779, 8.009, 6.922], [1.26, 8.009, 6.922], [5.037, 2.65, 8.144], [0.002, 9.773, 8.146], [3.776, 5.36, 8.147], [1.262, 5.361, 8.148], [2.519, 2.652, 8.148], [2.519, 6.214, 8.15], [1.26, 1.8, 8.147], [3.777, 1.8, 8.147], [1.261, 8.922, 8.153], [3.778, 8.922, 8.153], [2.519, 9.773, 8.15], [0.002, 6.21, 8.153], [0.002, 10.402, 9.044], [1.278, 4.741, 9.053], [3.759, 4.739, 9.052], [0.002, 3.245, 9.064], [0.003, 6.827, 9.063], [1.264, 8.318, 9.069], [3.774, 8.317, 9.068], [1.264, 1.205, 9.065], [3.773, 1.205, 9.065], [2.518, 10.374, 9.067], [2.52, 6.809, 9.07], [2.519, 3.244, 9.068], [-0.02, 5.256, 11.523], [-0.026, 9.866, 11.745], [2.489, 2.323, 14.237], [2.476, 7.532, 14.7], [-0.082, 10.244, 17.578], [-0.041, 4.93, 17.574]]}, "structure_relaxed_in_r2scan": {"lattice_angstrom": [[5.035, 0.0, 0.0], [0.0, 10.682, 0.0], [-2.583, 0.006, 35.075]], "species": ["K", "K", "K", "K", "H", "H", "H", "H", "H", "H", "H", "H", "H", "H", "H", "H", "C", "C", "C", "C", "C", "C", "C", "C", "C", "C", "C", "C", "C", "C", "C", "C", "C", "C", "C", "C", "C", "C", "C", "C", "C", "C", "C", "C", "C", "C", "C", "C", "C", "C", "C", "C", "C", "C", "C", "C", "C", "C", "C", "C", "C", "C", "C", "C", "C", "C", "C", "C", "C", "C", "C", "C", "C", "C", "C", "C", "C", "C", "C", "C", "C", "C", "C", "C", "C", "C", "C", "C", "C", "C", "C", "C", "C", "C", "C", "C", "C", "C", "C", "C", "C", "C", "C", "C", "C", "C", "C", "C", "C", "C", "C", "C", "C", "C", "C", "C", "C", "C", "C", "C", "C", "C", "C", "C", "C", "C", "C", "C", "C", "C", "C", "C", "C", "C", "C", "C", "C", "C", "C", "C", "C", "C", "C", "C", "C", "C", "C", "C", "C", "C", "C", "C", "C", "C", "C", "C", "C", "C", "C", "C", "C", "C", "C", "C", "C", "C", "C", "C", "C", "C", "C", "C", "C", "C", "C", "C", "C", "C", "C", "C", "C", "C", "C", "C", "H", "H", "H", "H", "H", "H", "H", "H", "H", "H", "H", "H", "K", "K", "K", "K", "K", "K"], "cartesian_positions_angstrom": [[5.084, 2.246, -14.765], [5.002, 7.48, -14.479], [2.536, 10.552, -11.85], [2.546, 4.519, -11.728], [-0.0, 6.554, -9.078], [5.036, 10.109, -9.078], [3.783, 1.468, -9.076], [0.001, 2.989, -9.08], [3.78, 8.584, -9.074], [1.253, 1.468, -9.075], [1.256, 8.584, -9.074], [2.518, 6.553, -9.074], [2.518, 2.974, -9.069], [3.788, 5.04, -9.067], [1.25, 5.039, -9.067], [2.517, 10.086, -9.056], [3.778, 0.873, -8.156], [5.036, 0.017, -8.156], [2.518, 3.581, -8.156], [5.036, 7.142, -8.156], [1.258, 0.873, -8.156], [0.0, 3.577, -8.158], [3.778, 7.992, -8.154], [1.258, 7.992, -8.155], [2.518, 0.021, -8.151], [1.258, 4.433, -8.154], [3.778, 4.433, -8.154], [2.518, 7.143, -8.153], [3.777, 1.783, -6.925], [2.518, 2.669, -6.924], [5.036, 9.788, -6.926], [1.259, 1.783, -6.925], [1.259, 8.905, -6.926], [5.036, 6.23, -6.926], [5.036, 2.668, -6.926], [3.777, 8.904, -6.925], [2.518, 6.23, -6.925], [1.259, 5.346, -6.925], [2.518, 9.788, -6.924], [3.777, 5.346, -6.925], [2.518, 3.561, -5.663], [5.036, 7.121, -5.663], [5.036, 3.56, -5.665], [1.259, 8.012, -5.664], [1.259, 4.452, -5.663], [3.777, 0.892, -5.664], [2.518, 7.121, -5.663], [3.777, 4.452, -5.663], [5.036, -0.001, -5.665], [1.259, 0.892, -5.664], [2.518, 0.0, -5.662], [3.777, 8.012, -5.663], [5.036, 2.672, -4.405], [1.259, 5.342, -4.405], [0.0, 6.232, -4.405], [3.777, 5.342, -4.405], [1.259, 8.902, -4.405], [2.518, 2.671, -4.406], [3.777, 1.78, -4.405], [2.518, 9.791, -4.405], [2.518, 6.231, -4.405], [5.036, 9.792, -4.406], [1.259, 1.78, -4.405], [3.777, 8.902, -4.405], [0.0, 7.121, -3.147], [3.777, 4.451, -3.147], [0.0, 0.0, -3.147], [3.777, 8.011, -3.147], [0.0, 3.561, -3.147], [3.777, 0.89, -3.147], [2.518, 7.121, -3.147], [1.259, 4.451, -3.147], [2.518, 0.0, -3.147], [1.259, 8.011, -3.147], [2.518, 3.561, -3.147], [1.259, 0.89, -3.147], [1.259, 8.902, -1.888], [0.0, 6.231, -1.888], [1.259, 1.78, -1.888], [0.0, 9.792, -1.888], [1.259, 5.341, -1.888], [0.0, 2.67, -1.888], [3.777, 8.902, -1.888], [2.518, 6.231, -1.888], [3.777, 1.78, -1.888], [2.518, 9.792, -1.888], [3.777, 5.341, -1.888], [2.518, 2.67, -1.888], [2.518, 0.0, -0.629], [1.259, 8.011, -0.629], [2.518, 3.561, -0.629], [1.259, 0.89, -0.629], [2.518, 7.121, -0.629], [1.259, 4.451, -0.629], [0.0, 0.0, -0.629], [3.777, 8.011, -0.629], [0.0, 3.561, -0.629], [3.777, 0.89, -0.629], [0.0, 7.121, -0.629], [3.777, 4.451, -0.629], [3.777, 1.78, 0.629], [2.518, 9.792, 0.629], [3.777, 5.341, 0.629], [2.518, 2.67, 0.629], [3.777, 8.902, 0.629], [2.518, 6.231, 0.629], [1.259, 1.78, 0.629], [0.0, 9.792, 0.629], [1.259, 5.341, 0.629], [0.0, 2.67, 0.629], [1.259, 8.902, 0.629], [0.0, 6.231, 0.629], [0.0, 3.561, 1.888], [3.777, 0.89, 1.888], [0.0, 7.121, 1.888], [3.777, 4.451, 1.888], [0.0, 0.0, 1.888], [3.777, 8.011, 1.888], [2.518, 3.561, 1.888], [1.259, 0.89, 1.888], [2.518, 7.121, 1.888], [1.259, 4.451, 1.888], [2.518, 0.0, 1.888], [1.259, 8.011, 1.888], [1.259, 5.341, 3.147], [0.0, 2.67, 3.147], [1.259, 8.902, 3.147], [0.0, 6.231, 3.147], [1.259, 1.78, 3.147], [0.0, 9.792, 3.147], [3.777, 5.341, 3.147], [2.518, 2.67, 3.147], [3.777, 8.902, 3.147], [2.518, 6.231, 3.147], [3.777, 1.78, 3.147], [2.518, 9.792, 3.147], [0.0, 0.002, 4.405], [3.776, 4.45, 4.406], [0.0, 3.56, 4.406], [0.0, 7.121, 4.405], [2.518, 3.56, 4.405], [2.518, 7.12, 4.405], [3.777, 0.891, 4.405], [1.259, 4.45, 4.406], [2.518, 0.001, 4.406], [1.259, 0.891, 4.405], [1.259, 8.012, 4.405], [3.777, 8.012, 4.405], [1.259, 5.34, 5.664], [3.777, 5.34, 5.664], [2.518, 6.232, 5.665], [0.0, 6.231, 5.663], [0.0, 2.671, 5.664], [1.258, 1.779, 5.664], [0.0, 9.792, 5.663], [2.518, 2.671, 5.664], [3.777, 1.779, 5.664], [2.518, 9.793, 5.665], [3.776, 8.901, 5.663], [1.26, 8.901, 5.663], [1.259, 4.447, 6.926], [3.777, 4.447, 6.925], [0.0, 0.004, 6.926], [1.259, 0.888, 6.926], [3.777, 0.888, 6.926], [2.518, 3.563, 6.926], [0.0, 3.563, 6.926], [2.517, 7.125, 6.926], [0.0, 7.124, 6.923], [2.518, 0.004, 6.926], [3.776, 8.009, 6.924], [1.259, 8.009, 6.925], [5.036, 2.649, 8.153], [-0.0, 9.77, 8.151], [3.775, 5.361, 8.153], [1.26, 5.36, 8.154], [2.518, 2.651, 8.156], [2.518, 6.216, 8.157], [1.26, 1.8, 8.155], [3.776, 1.8, 8.155], [1.26, 8.92, 8.154], [3.775, 8.919, 8.153], [2.517, 9.773, 8.156], [-0.0, 6.212, 8.154], [-0.002, 10.373, 9.065], [1.268, 4.757, 9.068], [3.768, 4.756, 9.066], [-0.0, 3.241, 9.072], [-0.0, 6.822, 9.064], [1.264, 8.327, 9.073], [3.77, 8.326, 9.072], [1.262, 1.208, 9.075], [3.775, 1.208, 9.074], [2.517, 10.363, 9.077], [2.518, 6.804, 9.079], [2.518, 3.24, 9.078], [-0.031, 5.247, 11.775], [-0.028, 9.997, 12.063], [2.498, 2.347, 14.599], [2.509, 7.524, 14.821], [-0.092, 10.222, 17.428], [-0.057, 4.923, 17.557]]}}], "notes_on_the_results": {"notes": ["in cell 2 the thin contact has sheared, changed its structure or lost its order, as most atoms in its middle have left its crystal's sites, and the interface energy includes what that gained"]}, "run_times": ["structure search with the learned potential PET-MAD, 4 runs (136 to 214 atoms): 975 to 1,599 s each on 16 vCPUs (AMD EPYC).", "r²SCAN relaxation in our DFT code, 4 runs (136 to 214 atoms): 156 to 376 s each on 16 vCPUs (AMD EPYC, Intel Xeon).", "r²SCAN single point in our DFT code, 4 runs (136 to 214 atoms): 220 to 529 s each on 16 vCPUs (AMD EPYC, Intel Xeon)."]}